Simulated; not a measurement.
{"formula": "CdF2", "space_group": "Fm-3m", "property": "the optical frequencies, with the atoms that move in each", "method": {"name": "lattice dynamics at Γ, starting from the crystal as relaxed in vdW-DF-cx", "program": "VASP 6.6.1", "run_in": "vdW-DF-cx", "as_run": ["VASP calculated the vibrations at Γ from displacements in vdW-DF-cx, for the relaxed crystal."], "in_general": "The harmonic frequencies at the zone centre of the primitive cell are calculated in the ground state's own method and magnetic order, for a metal or an insulator. They leave out the longitudinal shift, anharmonicity and the rest of the zone, so they can't show that a crystal is stable. Against 15 or more crystals' measurements, r²SCAN's and HSE06's highest frequency was typically 2 or 3% off, more if soft. Our DFT code gives the force constants, or VASP the forces on displaced atoms, from which our own scripts take them. The scripts impose the crystal's symmetry and the acoustic sum rule, and find the modes."}, "notes": ["VASP calculated the vibrations at Γ from displacements in vdW-DF-cx, for the relaxed crystal."], "structure": {"cell": {"a": 5.401}, "sites": [["Cd", "4a", 0, 0, 0], ["F", "8c", 0.25, 0.25, 0.25]], "relaxed_in": "vdW-DF-cx", "starting_structure": "a measured one from the Crystallography Open Database"}, "values": {"lowest_optical_vibration_at_Γ_in_cm⁻¹": 217, "highest_vibration_at_Γ_without_the_longitudinal_shift_in_cm⁻¹": 304}, "notes_on_the_results": {"notes": ["Optical vibrations at Γ in cm⁻¹, each with the element that has the largest share of its kinetic energy: 217 (×3, 75% F), 304 (×3, 100% F). In a polar crystal these are the transverse frequencies.", "Each element's frequency in cm⁻¹, if one of its atoms moved in every primitive cell, all in step, with the other atoms held, as a root mean square over sites and directions: Cd 109 and F 253. That leaves out the forces between an atom and its own copies, the nearest 3.8 Å away, so an atom that moved alone could be far faster. The root mean square of all the frequencies at Γ, with the three acoustic ones as zero, is 216 cm⁻¹."]}, "run_times": {"this_calculation": ["VASP, vdW-DF-cx forces in one displaced cell for Γ phonons, 2 runs (3 atoms, 6×6×6 k-mesh): 25 to 29 s each on 16 vCPUs."]}}